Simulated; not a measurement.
{"formula": "LaNi12B6", "space_group": "Cmc2_1", "property": "the elastic constants, and the bulk, shear and Young's moduli, in a hybrid", "method": {"name": "small strains in a hybrid, starting from the crystal as relaxed in B3LYP", "program": "dft", "run_in": "B3LYP", "as_run": ["The DFT code strained the relaxed crystal in B3LYP. Its stresses are corrected for a coarse k-mesh by runs of r²SCAN. r²SCAN has next to no gap there, so a second coarse mesh checks that correction. With unscreened exchange a metal's shear constants may be further off."], "in_general": "The crystal is strained slightly along each independent direction, in the hybrid that relaxed it and its own magnetic order. Each cell's atoms are relaxed on a coarse k-mesh, and r²SCAN's change of stress on a fine one corrects for that, except in a magnetic or correlated insulator, or where a strain nearly closes r²SCAN's gap. The moduli are Hill's means at 0 K. The DFT code relaxes the crystal and each strained cell's atoms, and gives the stresses. Our own scripts combine them and fit the constants.", "caveats": ["Those differ slightly, which adds to the error of any difference between the runs, and can by itself fail a check."]}, "caution": "Some of these results are doubtful; see the notes after them.", "values": {"bulk_modulus_in_GPa": 177, "shear_modulus_in_GPa": 83, "Young's_modulus_in_GPa": 215}, "structure": {"cell": {"a": 9.637, "b": 7.459, "c": 11.143}, "sites": [["La", "4a", 0, 0.1669, -0.0003], ["Ni", "4a", 0, 0.2246, 0.3988], ["Ni", "4a", 0, 0.4271, 0.5863], ["Ni", "8b", 0.1339, 0.0166, 0.237], ["Ni", "8b", 0.1329, 0.3276, 0.7651], ["Ni", "8b", 0.1324, 0.3444, 0.2262], ["Ni", "8b", 0.1818, 0.1908, 0.5613], ["Ni", "8b", 0.1891, 0.4689, 0.4336], ["B", "4a", 0, 0.1635, 0.6744], ["B", "4a", 0, 0.4831, 0.3334], ["B", "8b", 0.2028, 0.1885, 0.376], ["B", "8b", 0.2091, 0.4718, 0.6124]], "relaxed_in": "B3LYP", "starting_structure": "a measured one from the Crystallography Open Database"}, "notes_on_the_results": {"notes": ["The DFT code strained the relaxed crystal in B3LYP. Its stresses are corrected for a coarse k-mesh by runs of r²SCAN. r²SCAN has next to no gap there, so a second coarse mesh checks that correction. With unscreened exchange a metal's shear constants may be further off.", "Elastic constants in GPa (atoms relaxed under strains of about 2%, x along a and y in the plane of a and b): C₁₁ = 317, C₁₂ = 118, C₁₃ = 122, C₂₂ = 284, C₂₃ = 118, C₃₃ = 282, C₄₄ = 88.5, C₅₅ = 81.2, C₆₆ = 70.2.", "A polycrystal, by Hill's mean: bulk modulus 177 GPa, shear modulus 82.6 GPa, Young's modulus 215 GPa, Poisson's ratio 0.30.", "With 18 k-points on the coarse mesh in place of 16, the bulk and shear moduli are 177 and 79.0 GPa, and single strains' stiffnesses move by up to 7%.", "Held at B3LYP's lattice and not its own, and with its atoms relaxed, r²SCAN gives a bulk modulus of 172 GPa and a shear modulus of 91.2 GPa."], "on_the_method": {"caveats": ["With 18 k-points on the coarse mesh in place of 16, the bulk and shear moduli are 177 and 79.0 GPa, and single strains' stiffnesses move by up to 7%."]}}, "run_times": {"this_calculation": ["r²SCAN relaxation in a fixed cell for the elastic constants, 7 runs (38 atoms, 600 k-points): from 25 min (7 steps) to 43 min (6 steps) on 16 vCPUs (AMD EPYC), summing to 4.1 h.", "B3LYP relaxation in a fixed cell for the elastic constants, 6 runs (38 atoms, 16 k-points): from 6.2 min (5 steps) to 16 min (6 steps) on 32 vCPUs (AMD EPYC), summing to 67 min.", "r²SCAN single point for the elastic constants, 12 runs (38 atoms): from 24 s (16 k-points) to 66 s (18 k-points) on 4 vCPUs, summing to 9.4 min.", "r²SCAN single point for the elastic constants, 6 runs (38 atoms, 600 k-points): 7.6 to 17 min each on 16 vCPUs, summing to 76 min.", "B3LYP single point for the elastic constants, 6 runs (38 atoms, 18 k-points): 2.8 to 6.8 min each on 32 vCPUs (AMD EPYC), summing to 31 min.", "Together these used 138 vCPU-hours."]}}